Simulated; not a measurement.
{"formula": "P2O5", "space_group": "Pnma", "property": "point defect", "of": {"defect": "O vacancy", "site": ["O", "8d", 0.1299, 0.0017, 0.2905]}, "method": {"name": "r²SCAN+rVV10 supercell at one k-point, searched from several starting structures in PBEsol, corrected for its size, and set against HSE06's band edges", "program": "VASP 6.6.1, with our DFT code for the band edges and the permittivity, and pydefect 0.10.1 for the correction", "known_error": "Seven anion vacancies' levels were 0.6 eV from measured ones on average; formation energies were 0.5 eV off for Schottky and Frenkel pairs, nearly all in halides, and a like calculation of neutral oxygen vacancies was 0.8 eV off."}, "notes": ["Charges from +2 to −2 were calculated, in a supercell of 112 atoms whose images lie 11.5 Å apart. There, at one mean-value k-point, away from Γ, VASP relaxed 17 defect structures with PBEsol, and then, with r²SCAN+rVV10, the best at each charge that the defect held. A relaxation stops, often at its first step in the second functional, once it is predicted to gain under 4 meV more in the first or 8 meV in the second, and that gain is counted. One that runs out of steps may have up to 50 meV left. The size correction (after Kumagai and Oba) uses a static permittivity of 4.0 to 7.3 by axis. Of three sites it is on the one that is lowest at a charge of +2, by 2.73 and 4.14 eV in PBEsol. Its other charges were started only there, and on another site its levels may differ. Of the four sites that O has, only three were calculated.", "The remaining notes are on the crystal's structure and ground state.", "The gap in r²SCAN+rVV10 is typically 20 to 30% too narrow, by our tests."], "caution": "Some of these results are doubtful; see the notes after them.", "structure": {"cell": {"a": 9.1, "b": 4.899, "c": 7.108}, "sites": [["P", "4c", 0.0943, 0.25, 0.1581], ["P", "4c", 0.2619, 0.25, 0.7972], ["O", "4c", 0.1425, 0.25, 0.6635], ["O", "4c", 0.2257, 0.25, 0.0146], ["O", "4c", 0.4443, 0.25, 0.4133], ["O", "8d", 0.1299, 0.0017, 0.2905]], "relaxed_in": "r²SCAN+rVV10", "starting_structure": "a measured one from the Crystallography Open Database"}, "values": {"host_band_gap_eV": 7.43, "stable_charges": [2, 0, -1, -2], "transition_levels": [{"charges": "+2/0", "above_valence_band_eV": 2.77, "below_conduction_band_eV": 4.67}, {"charges": "0/-1", "above_valence_band_eV": 5.12, "below_conduction_band_eV": 2.31}, {"charges": "-1/-2", "above_valence_band_eV": 5.14, "below_conduction_band_eV": 2.3}], "formation_energy_with_fermi_level_at_valence_band_top_eV": {"+2": -3.87, "0": 1.67, "-1": 6.78, "-2": 11.92}, "formation_energy_with_fermi_level_in_mid_gap_eV": 1.67, "growth_for_these_energies": {"favours_the_defect": "most", "chemical_potentials_from_elements_at_0_K_eV": {"O": -3.03}, "in_equilibrium_with": ["elemental P"]}, "opposite_growth": {"chemical_potentials_from_elements_at_0_K_eV": {"O": -1.1}, "in_equilibrium_with": ["O₂ gas at 1000 K and 1 bar"], "adds_to_formation_energy_eV": 1.93}, "unpaired_electrons": {"+2": 0, "0": 0, "-1": 1, "-2": 0}, "capture_of_a_carrier": {"charge_before": -1, "captures": "hole", "zero_phonon_line_eV": 5.12, "relaxation_energy_eV": 1.88, "mean_phonon_energy_meV": 70, "huang_rhys_factor": 26.7, "classical_barrier_to_nonradiative_capture_eV": 1.4, "emission_peak_if_radiative_eV": 3.24, "emission_width_at_300_K_eV": 0.91}}, "ground_state": {"method": "r²SCAN+rVV10", "program": "our DFT code", "energy_above_hull_meV_per_atom": 0, "magnetic_order": "none"}, "notes_on_the_results": {"notes": ["Aligned by the mean electrostatic potential, HSE06's valence-band top lies 0.85 eV below r²SCAN+rVV10's, and its conduction-band bottom 0.47 eV above r²SCAN+rVV10's, whose gap is 6.11 eV with the supercell's settings. Unless it is said below, a deep level stays put while those edges move, so its depth changes by that edge's shift.", "The level (+2/0) takes more than one electron at once (negative U), and there the charge +1 lies 1.15 eV higher.", "At a charge of +2, one P atom nearby moves 1.0 Å away from the site, and then has 4 O at 1.44 to 1.72 Å, while one other P atom moves 1.0 Å away from the site. At a charge of 0, its 2 nearest P (at first 1.58 Å away) move about 0.2 Å inwards. At a charge of −1, with one unpaired electron and 68% of the atoms' spin on two P and one O, its 2 nearest P (at first 1.58 Å away) move about 0.1 Å inwards. At a charge of −2, one O atom nearby moves 1.0 Å away from the site, and then has 2 P at 1.58 to 1.79 Å.", "At a charge of −1 the defect can capture a hole from the valence-band top, which frees 5.12 eV. The atoms then move, by 4.4 amu^½ Å in mass-weighted distance, and give 1.88 eV to phonons, so the emission peaks at 3.24 eV. Of that relaxation, 0.35 eV is the correction for the cell's size, mostly for the ions' polarisation beyond it. The motion and its forces are only those within the cell. By the forces that set off that motion, the phonons' mean energy is 70 meV, and so the Huang–Rhys factor is 27. That makes the band 0.86 eV wide at half its height in the cold, and 0.91 eV at 300 K. The two states' parabolas cross 1.4 eV up, which is the classical barrier to capture without light. Any error in HSE06's gap passes into these energies. Stiff modes rule the phonons' mean energy, so the Huang–Rhys factor is a lower bound. The hole is taken from its band's edge, though by this method it first traps itself in this crystal, by 1.09 eV, which would lower the zero-phonon line by as much. In our tests in GaN, this method's emission peaks were 0.15 to 0.9 eV too low.", "With the Fermi level at the valence-band top, the formation energy is 0.05 eV at a charge of +1. By these runs that charge is never stable.", "O₂ is taken as no richer than at 1000 K and 1 bar, and all else is at 0 K. With the Fermi level less than 1.93 eV above the valence-band top, or less than 1.47 eV below the conduction-band bottom, its energy is below zero, so it would form until it had pushed the Fermi level back.", "The charge −1 is stable by only 0.01 eV, which is within this method's error, so it may not be stable at all. Only the nearest neighbours are listed, so longer bonds may be left out. HSE06 often makes so wide a gap too narrow, by a few tenths of an eV or, in the widest, by over 2 eV, so levels may lie further from one edge or both than is given, and one just inside the true gap may be missed. The edges' error also passes into the formation energies of charged states, and of those with a shallow or localised carrier."]}, "run_times": {"this_property": ["Our DFT code, r²SCAN single point, 2 runs (28 atoms): 11 s (36 k-points) and 23 s (120 k-points) on 4 vCPUs (Intel Xeon 6975P-C).", "Our DFT code, r²SCAN single point with band energies, 3 runs (28 atoms): from 11 s (72 k-points, bands at 4 k-points) to 34 s (36 k-points, bands at 65 k-points) on 4 vCPUs, summing to 62 s.", "Our DFT code, HSE06 single point with band energies (28 atoms, 16 k-points, bands at 2 k-points): 65 s on 16 vCPUs (AMD EPYC).", "Our DFT code, r²SCAN DFPT Γ-point phonons, permittivity and Born charges with their ground state (28 atoms, 36 k-points, further k-points of its own for the field's response): 40 s on 16 vCPUs (AMD EPYC).", "pydefect, finite-size charge corrections, 17 runs: 2 to 4 s each on 4 vCPUs (AMD EPYC), summing to 56 s.", "Its runs, timed or not, include those on the perfect crystal, and any on an element, but not those behind its hull of competing phases."]}}